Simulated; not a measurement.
{"formula": "Sc7BCl12", "space_group": "R3", "property": "surface energy and band edges", "of": {"face": "(1 1 -2 0)", "terminations": ["Cl, with Cl at 0.96 Å and Cl at 1.57 Å beneath it as cut", "Cl, with Cl at 0.96 Å, Cl at 1.44 Å and Sc at 1.65 Å beneath it as cut"]}, "method": {"name": "r²SCAN on a slab, with HSE06 for the band edges that are marked so", "program": "dft", "known_error": "Magnets with a gap are untested, and on ten faces of other crystals ionisation energies were on average 0.8 eV too low in r²SCAN and 0.4 eV off in HSE06, and up to 1.7 and 1.1 too low."}, "notes": ["The slab was started in the crystal's magnetic order, and no other was tried at the face.", "The moments are sizes, for each element's outermost atoms, however deep those lie. Each is within a sphere whose radius is about 0.4 of its atom's shortest bond, so a change in that bond at the face changes the value by that alone.", "The cut isn't flat, but goes round some atoms.", "The cut breaks 5.9 Sc–Cl (2.76 to 2.77 Å) bonds per nm², for the two new faces together.", "The slab's two sides differ, so its energy and stress are their means, and any pair of numbers is in the order of the terminations.", "The slab's atoms weren't shaken in DFT, so any distortion that orders the orbitals at the face may have been missed. In our tests with a U on six faces whose ions have a choice of orbitals, shaking lowered two surface energies, by 12 and 23%.", "The slab is bare and stoichiometric. A learned potential (PET-OMat) chose its cut and starting positions, from which r²SCAN relaxed it, with its middle held. A reconstruction may have been missed.", "The remaining notes are on the crystal's structure and ground state.", "r²SCAN can choose the wrong magnetic order, or give one to a crystal that really has none."], "caution": "Some of these results are doubtful; see the notes after them.", "structure": {"cell": {"a": 13.091, "c": 8.915}, "sites": [["Sc", "3a", 0, 0, 0], ["Sc", "9b", 0.0445, 0.164, 0.3705], ["Sc", "9b", 0.1608, 0.1173, 0.6695], ["B", "3a", 0, 0, 0.5155], ["Cl", "9b", 0.0243, 0.5869, 0.1785], ["Cl", "9b", 0.0512, 0.1839, 0.8521], ["Cl", "9b", 0.1063, 0.3575, 0.1896], ["Cl", "9b", 0.1734, 0.1251, 0.1809]], "relaxed_in": "r²SCAN", "starting_structure": "a measured one from the Crystallography Open Database", "slab": {"atoms": 120, "thickness_A": 19.6, "surface_cell": {"a": 9.62, "b": 14.09, "gamma": 84.3}}}, "values": {"mean_surface_energy_J_per_m2": 0.2, "ionisation_energy_eV": [4.17, 4.16], "electron_affinity_eV": [3.86, 3.85], "ionisation_energy_hse06_eV": [4.38, 4.37], "electron_affinity_hse06_eV": [3.45, 3.44], "mean_tensile_surface_stress_averaged_over_directions_N_per_m": 0.0, "outer_atoms_move_out_from_slab_middle_A": [{"Cl": -0.09}, {"Cl": -0.08}], "moment_within_spheres_of_topmost_atoms_μB": [{"Sc": 0.19}, {"Sc": 0.19}], "their_moment_within_spheres_in_the_crystal_μB": [{"Sc": 0.19}, {"Sc": 0.2}]}, "ground_state": {"method": "r²SCAN", "program": "dft", "energy_above_hull_meV_per_atom": 0, "magnetic_order": "antiferromagnetic"}, "notes_on_the_results": {"notes": ["Those differ slightly, which adds to the error of any difference between the runs, and can by itself fail a check.", "The remaining notes are on the crystal's structure and ground state.", "The crystal's relaxation began in space group R-3 with 20 atoms in the primitive cell, and didn't keep that symmetry.", "Without a U, the gap in r²SCAN of a compound with moments on an open d shell can be several times too narrow."]}, "run_times": {"this_property": ["The learned potential PET-OMat, first guess at the structure, which DFT may not use (40 atoms): 17 s on 4 vCPUs (AMD EPYC).", "The learned potential PET-OMat, screening and relaxations of candidate slabs, 6 runs: from 13 s (at most 96 atoms) to 4.5 min (at most 200 atoms, 9 faces) on 16 vCPUs, summing to 11 min.", "r²SCAN single point, 10 runs (spin-polarised): from 1.8 min (120 atoms, 4 k-points, cell with vacuum) to 16 min (40 atoms, 272 k-points) on 16 vCPUs, summing to 44 min.", "r²SCAN single point, 2 runs (spin-polarised): 4 s (40 atoms, 36 k-points) and 6 s (80 atoms, 6 k-points, cell with vacuum) on one H100 GPU.", "r²SCAN single point, 4 runs (200 atoms, spin-polarised, cell with vacuum): from 6.0 min (6 k-points) to 39 min (16 k-points) on 32 vCPUs (Intel Xeon), summing to 91 min.", "r²SCAN single point (40 atoms, 54 k-points, spin-polarised): 4.9 min on 4 vCPUs (Intel Xeon Platinum 8488C).", "r²SCAN relaxation in a fixed cell, 4 runs (spin-polarised, cell with vacuum): from 2.9 min (80 atoms, 6 k-points, 4 steps) to 10 min (120 atoms, 6 k-points, 4 steps) on 16 vCPUs (Intel Xeon), summing to 25 min.", "r²SCAN relaxation in a fixed cell, 3 runs (200 atoms, spin-polarised, cell with vacuum, 5 steps): from 11 min (4 k-points) to 24 min (9 k-points) on 32 vCPUs (Intel Xeon), summing to 47 min.", "r²SCAN single point with band energies, 2 runs (spin-polarised): 30 s (40 atoms, 3×3×3 k-mesh, bands at 1 k-point) and 11 min (120 atoms, 6 k-points, bands at 14 k-points, cell with vacuum) on 16 vCPUs (Intel Xeon).", "r²SCAN single point with band energies, 2 runs (200 atoms, bands at 14 k-points, spin-polarised, cell with vacuum): 29 min (6 k-points) and 31 min (16 k-points) on 32 vCPUs (Intel Xeon).", "HSE06 single point (40 atoms, 2×2×2 k-mesh, spin-polarised): 45 s on 32 vCPUs (AMD EPYC).", "HSE06 single point, 2 runs (spin-polarised, cell with vacuum): 28 min (80 atoms, 4 k-points) and 32 min (120 atoms, 2 k-points) on 16 vCPUs (Intel Xeon).", "r²SCAN single point (200 atoms, 4 k-points, spin-polarised, cell with vacuum): 61 min on 32 vCPUs (Intel Xeon).", "HSE06 single point, out of memory (120 atoms, 4 k-points, spin-polarised, cell with vacuum): 39 s on 16 vCPUs (Intel Xeon).", "Together these used 179 vCPU-hours and 10 s of an H100.", "These runs were for 4 cuts of its faces together."]}}